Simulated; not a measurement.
{"material": "amorphous SiO₂/largely crystalline HfO₂ with an oxide layer of Mo, at 3.6×10¹⁴ cations/cm²", "family": "thinner and thicker dipole layers between amorphous silica and largely crystalline hafnia", "design": {"dopant": "Mo", "codopant": null, "share": 50, "cations": 4}, "added_cations_1e14_per_cm2": {"Mo": 3.63}, "method": "Learned potentials made this structure. NEP89 quenched the two films, and PET-MAD relaxed them, and then, with every mass set to 25 u, melted the middle of the stack at 5000 K, held it at 3200 K for 4.5 ps, cooled it to 1400 K in 9 ps and then to 100 K, and relaxed it. r²SCAN at 500 eV (PAW, Γ point, dipole correction) then relaxed it for up to 12 steps, towards 0.12 eV/Å. Atoms tagged 0 stayed where the potentials put them, and those tagged 2 moved as one body. The undoped stacks' and crystalline oxides' values were calculated beforehand in the DFT code, with the same PAW files. A threshold shift is the vacuum step of a blank, which is the same stack with a layer of HfO₂, less this stack's. The blank's layer has as many cations as this one. What HSE06 adds to the blank is taken from a blank with eight. No cell was tested for whether bonds still join the silica to the hafnia.", "check_against_measurements": "At this dose the method failed its check. With La, Al and Y, mean shifts from the blank were 0.165 V off, where predicting no shift gives 0.166, though the three came out in the measured order. From the stack with no layer, which wasn't the check's zero, they were 0.05 V off. The measured values were interpolated or scaled from other doses, and the other elements and quantities are unchecked at this one. No measured shift was compared for Mo.", "limits": "There is no silicon channel, gate metal or fixed charge, and the layer was put at the interface by hand. The potentials have no explicit long-range electrostatics. PET-MAD's energies favour large dipoles more than r²SCAN's do, so it probably exaggerates differences between layers. The slab's free faces can set its gap. The melt's height is fixed by an assumed volume for each oxide, which the added thickness mostly repeats.", "note": "This is one small glass. Its step scatters from glass to glass by 0.6 to 1.2 V, depending on the layer, so only the mean of many is a prediction. A state's shares are as the DFT code divides it among the atoms, and another division would give other shares.", "zero_of_the_shifts": "The blank only adds HfO₂ to HfO₂, which should shift nothing, yet its vacuum step lies 0.21 ± 0.05 V from that of the stack with no layer, for an unknown cause. So the zero of these shifts is unsure by about that much, and those from the blank were mostly more negative than the measured ones. This layer's mean shift is negative from the blank and positive from the stack with no layer, so the calculation doesn't show which way it moves a threshold.", "r2SCAN": {"vacuum_step_hafnia_less_silica_eV": -0.544, "slab_gap_eV": 2.07, "highest_filled_state_shares": {"O": 0.95, "Si": 0.0, "Hf": 0.05, "Mo": 0.0}, "lowest_empty_state_shares": {"O": 0.36, "Si": 0.0, "Hf": 0.05, "Mo": 0.6}, "threshold_shift_V": -0.705, "largest_force_left_eV_per_angstrom": 1.0, "dopants": {"Mo": {"effective_coordination_number": 4.24, "oxygen_bond_angstrom": 1.8, "share_of_its_oxygens_on_Si": 0.17, "share_of_its_oxygens_on_Hf": 0.78}}, "Si_O_Si_bridges": 44, "oxygens_on_one_Si": 8, "O_O_bonds": 0}, "structure_from_the_learned_potentials": {"cell_angstrom": [10.5, 10.5, 29.0], "elements": "O O O O O O O O O O Si O O Si O Si O Si Si Si O O Si O Si Si O O O O O O O O O Si Si Si Si O O O O Si Si Si Si O O O O O O Si O Si Si Si O Si Si O O O Si O O O O O O O Hf O O Hf O O O Hf Hf O Hf O Hf Hf Hf Hf O Hf O O Hf O O O Hf Hf Hf O O O O O O O O O O O O Hf Hf O Hf Hf O O O Hf O O Hf O O O O O Hf O O O O O O Hf O O Hf O O O O Hf O Mo O O O O O O O O O O Mo Mo Mo O", "tags": "0000001010011001100101110011100000010111111100110101001010111010101111111112112222111122112121221122222111122212112212111111212121221221221122221111111111111111", "positions_angstrom": [[5.554, 1.892, 6.375], [6.562, 4.452, 5.867], [10.26, 9.547, 7.812], [0.335, 1.472, 8.931], [4.855, 10.169, 7.739], [3.696, 0.195, 5.399], [9.014, 5.1, 11.532], [0.95, 10.071, 5.485], [1.362, 8.945, 12.699], [6.982, 8.707, 7.84], [5.445, 3.518, 6.669], [9.347, 6.544, 15.15], [5.082, 1.178, 11.346], [2.313, 3.588, 6.303], [0.058, 5.784, 8.078], [3.493, 7.232, 9.682], [3.043, 5.567, 12.482], [0.138, 5.9, 6.463], [1.889, 1.726, 8.535], [8.908, 7.815, 14.281], [4.656, 7.613, 8.644], [2.127, 6.969, 8.858], [0.37, 9.927, 13.6], [7.741, 3.582, 9.918], [2.177, 0.62, 5.859], [10.296, 10.442, 9.141], [6.948, 4.065, 12.661], [2.636, 0.446, 11.746], [8.74, 2.29, 12.317], [8.821, 9.131, 5.782], [3.919, 3.954, 6.211], [5.776, 3.847, 8.259], [0.394, 7.495, 6.114], [2.238, 0.575, 7.467], [6.264, 9.827, 5.599], [5.86, 10.244, 11.532], [7.304, 8.705, 6.227], [3.557, 1.616, 11.087], [0.925, 6.046, 9.409], [0.406, 5.572, 13.01], [8.997, 0.312, 10.074], [6.613, 5.601, 10.421], [3.128, 8.397, 10.776], [3.007, 4.72, 11.039], [7.601, 5.665, 6.309], [6.919, 4.729, 9.063], [8.771, 0.762, 11.656], [5.249, 9.336, 12.709], [7.612, 5.646, 7.931], [3.944, 5.752, 10.227], [9.173, 5.46, 5.862], [9.988, 0.121, 12.46], [2.057, 3.175, 7.85], [10.387, 9.056, 6.27], [0.93, 9.709, 10.097], [5.102, 0.3, 6.255], [7.559, 4.53, 11.258], [5.566, 8.991, 8.605], [1.564, 4.769, 10.26], [2.004, 9.49, 11.295], [7.921, 3.065, 13.54], [7.103, 7.134, 5.772], [7.368, 8.14, 14.549], [1.957, 2.213, 5.436], [9.908, 6.336, 11.927], [1.336, 4.87, 5.953], [5.832, 9.47, 10.111], [9.115, 7.492, 12.678], [3.402, 3.214, 11.473], [0.125, 6.858, 10.578], [3.103, 1.606, 9.557], [7.359, 0.085, 11.993], [2.978, 5.888, 19.263], [1.242, 1.748, 19.892], [9.423, 4.053, 18.305], [1.243, 7.074, 22.069], [4.611, 6.856, 14.885], [6.443, 4.004, 19.193], [8.243, 5.708, 23.545], [9.994, 4.409, 23.174], [4.746, 1.825, 22.072], [4.746, 5.705, 23.541], [10.055, 5.522, 19.48], [8.324, 1.628, 19.949], [5.424, 5.476, 16.129], [5.523, 8.805, 14.576], [6.492, 9.657, 23.171], [6.496, 4.412, 23.172], [3.929, 1.672, 15.173], [6.484, 2.069, 19.233], [6.492, 8.185, 21.779], [5.955, 0.077, 15.51], [1.242, 1.823, 22.073], [1.132, 6.849, 19.921], [1.242, 8.514, 23.594], [8.241, 0.456, 23.548], [9.056, 5.075, 16.384], [0.626, 8.29, 18.22], [9.991, 9.659, 23.172], [2.994, 2.934, 21.787], [9.994, 2.935, 21.786], [8.24, 8.514, 23.591], [4.747, 3.265, 23.598], [9.916, 9.047, 14.568], [9.497, 9.357, 18.569], [4.709, 6.554, 19.979], [10.133, 6.518, 17.729], [4.74, 0.456, 23.544], [9.994, 8.184, 21.782], [2.993, 8.186, 21.782], [8.345, 6.483, 19.95], [8.243, 7.073, 22.067], [3.132, 7.85, 16.216], [2.206, 3.79, 14.432], [4.742, 7.073, 22.067], [2.994, 4.409, 23.174], [1.366, 9.77, 19.421], [1.244, 5.704, 23.542], [2.643, 7.459, 18.115], [6.535, 5.918, 19.358], [1.944, 6.471, 15.291], [10.128, 1.64, 17.778], [2.511, 0.378, 15.911], [1.492, 9.121, 16.585], [8.244, 3.266, 23.598], [6.149, 2.246, 17.174], [9.991, 5.656, 21.586], [4.403, 9.429, 19.816], [8.244, 1.822, 22.074], [4.626, 1.75, 19.913], [1.243, 3.263, 23.601], [2.986, 0.407, 21.587], [4.147, 5.372, 17.599], [2.993, 5.658, 21.587], [9.989, 0.407, 21.588], [2.968, 0.526, 19.432], [4.743, 8.513, 23.595], [6.49, 0.407, 21.587], [10.023, 0.476, 19.491], [3.744, 10.396, 17.632], [1.24, 0.454, 23.546], [6.495, 5.657, 21.584], [6.496, 2.936, 21.784], [2.992, 9.66, 23.172], [6.539, 7.971, 18.796], [5.442, 9.272, 18.386], [1.142, 0.507, 14.504], [2.201, 1.977, 17.39], [7.192, 5.638, 17.083], [6.95, 1.92, 14.163], [8.614, 3.839, 14.784], [5.083, 8.268, 16.785], [1.457, 4.374, 18.983], [5.447, 3.807, 15.183], [3.512, 9.4, 14.977], [6.548, 0.12, 18.366], [0.773, 3.019, 17.81], [1.949, 5.36, 13.909], [5.669, 1.884, 15.51], [0.491, 3.947, 16.358]]}, "structure_after_r2SCAN": {"cell_angstrom": [10.5, 10.5, 29.0], "elements": "O O O O O O O O O O Si O O Si O Si O Si Si Si O O Si O Si Si O O O O O O O O O Si Si Si Si O O O O Si Si Si Si O O O O O O Si O Si Si Si O Si Si O O O Si O O O O O O O Hf O O Hf O O O Hf Hf O Hf O Hf Hf Hf Hf O Hf O O Hf O O O Hf Hf Hf O O O O O O O O O O O O Hf Hf O Hf Hf O O O Hf O O Hf O O O O O Hf O O O O O O Hf O O Hf O O O O Hf O Mo O O O O O O O O O O Mo Mo Mo O", "tags": "0000001010011001100101110011100000010111111100110101001010111010101111111112112222111122112121221122222111122212112212111111212121221221221122221111111111111111", "positions_angstrom": [[5.554, 1.892, 6.375], [6.562, 4.452, 5.867], [10.26, 9.547, 7.812], [0.335, 1.472, 8.931], [4.855, 10.169, 7.739], [3.696, 0.195, 5.399], [9.15, 4.923, 11.62], [0.95, 10.071, 5.485], [1.308, 8.874, 12.658], [6.982, 8.707, 7.84], [5.445, 3.518, 6.669], [9.085, 6.179, 14.987], [5.029, 1.09, 11.386], [2.313, 3.588, 6.303], [0.058, 5.784, 8.078], [3.49, 7.261, 9.71], [2.966, 5.326, 12.623], [0.138, 5.9, 6.463], [1.889, 1.726, 8.535], [8.657, 7.535, 14.212], [4.656, 7.613, 8.644], [2.105, 6.995, 8.913], [0.216, 9.685, 13.599], [7.788, 3.562, 9.863], [2.177, 0.62, 5.859], [10.296, 10.442, 9.141], [6.937, 3.964, 12.606], [2.561, 0.463, 11.781], [8.608, 2.109, 12.306], [8.821, 9.131, 5.782], [3.919, 3.954, 6.211], [5.776, 3.847, 8.259], [0.394, 7.495, 6.114], [2.238, 0.575, 7.467], [6.264, 9.827, 5.599], [5.78, 10.139, 11.561], [7.304, 8.705, 6.227], [3.526, 1.577, 11.089], [0.869, 6.098, 9.426], [0.425, 6.278, 12.931], [8.972, 0.26, 10.053], [6.715, 5.575, 10.458], [3.126, 8.452, 10.769], [2.978, 4.714, 11.078], [7.601, 5.665, 6.309], [6.919, 4.729, 9.063], [8.687, 0.6, 11.644], [5.14, 9.2, 12.691], [7.612, 5.646, 7.931], [3.923, 5.808, 10.352], [9.173, 5.46, 5.862], [9.857, -0.076, 12.475], [2.057, 3.175, 7.85], [10.387, 9.056, 6.27], [0.915, 9.71, 10.097], [5.102, 0.3, 6.255], [7.653, 4.44, 11.253], [5.566, 8.991, 8.605], [1.516, 4.861, 10.336], [1.97, 9.499, 11.308], [7.722, 2.826, 13.509], [7.103, 7.134, 5.772], [7.178, 7.937, 14.657], [1.957, 2.213, 5.436], [9.704, 6.42, 11.825], [1.336, 4.87, 5.953], [5.797, 9.434, 10.111], [8.616, 7.35, 12.549], [3.398, 3.188, 11.388], [-0.122, 6.908, 10.442], [3.093, 1.531, 9.553], [7.297, -0.106, 11.983], [2.739, 5.513, 19.211], [0.946, 1.365, 19.879], [9.209, 3.667, 18.265], [0.974, 6.669, 22.026], [4.464, 6.614, 14.82], [6.178, 3.629, 19.154], [7.973, 5.304, 23.502], [9.724, 4.004, 23.131], [4.476, 1.42, 22.03], [4.476, 5.301, 23.499], [9.82, 5.142, 19.444], [8.055, 1.235, 19.898], [5.251, 5.216, 16.066], [5.314, 8.55, 14.536], [6.222, 9.253, 23.128], [6.226, 4.008, 23.129], [3.656, 1.428, 15.21], [6.225, 1.698, 19.176], [6.222, 7.78, 21.737], [5.705, -0.159, 15.436], [0.973, 1.418, 22.031], [0.881, 6.475, 19.868], [0.972, 8.109, 23.552], [7.972, 0.051, 23.506], [8.868, 4.762, 16.35], [0.398, 7.925, 18.158], [9.722, 9.255, 23.13], [2.724, 2.53, 21.745], [9.724, 2.53, 21.743], [7.97, 8.11, 23.549], [4.477, 2.86, 23.556], [9.787, 8.666, 14.446], [9.249, 8.956, 18.511], [4.448, 6.183, 19.949], [9.92, 6.128, 17.657], [4.47, 0.051, 23.501], [9.724, 7.78, 21.739], [2.724, 7.781, 21.739], [8.094, 6.072, 19.888], [7.973, 6.668, 22.024], [2.928, 7.47, 16.168], [1.098, 3.572, 13.772], [4.473, 6.669, 22.025], [2.725, 4.004, 23.132], [1.115, 9.408, 19.341], [0.974, 5.3, 23.5], [2.406, 7.072, 18.056], [6.267, 5.54, 19.303], [1.906, 5.812, 15.394], [9.881, 1.239, 17.73], [2.326, 0.041, 15.936], [1.274, 8.706, 16.511], [7.974, 2.861, 23.556], [5.968, 1.962, 17.098], [9.721, 5.252, 21.544], [4.157, 9.071, 19.807], [7.974, 1.418, 22.031], [4.363, 1.386, 19.858], [0.973, 2.858, 23.559], [2.716, 0.002, 21.545], [4.028, 5.089, 17.57], [2.724, 5.253, 21.545], [9.719, 0.002, 21.546], [2.701, 0.179, 19.388], [4.473, 8.109, 23.552], [6.221, 0.003, 21.545], [9.748, 0.082, 19.443], [3.491, 9.965, 17.612], [0.97, 0.05, 23.504], [6.225, 5.252, 21.542], [6.226, 2.531, 21.742], [2.722, 9.256, 23.13], [6.298, 7.608, 18.791], [5.191, 8.899, 18.383], [0.901, 0.229, 14.599], [1.997, 1.55, 17.501], [7.014, 5.292, 17.038], [6.632, 1.73, 14.013], [8.401, 3.483, 14.815], [4.857, 7.906, 16.776], [1.241, 3.992, 18.948], [5.178, 3.558, 15.117], [3.308, 9.075, 14.963], [6.267, -0.228, 18.291], [0.527, 2.62, 17.792], [1.585, 5.176, 13.784], [5.426, 1.642, 15.449], [0.307, 3.514, 16.323]]}, "run_times": ["melt and quench of 2 cells with the learned potential PET-MAD, 64 runs (160 atoms): 2,015 to 5,347 s each on 4 vCPUs (AMD EPYC, Intel Xeon).", "r²SCAN relaxation, 128 runs (160 atoms): 120 to 696 s each on 16 vCPUs (AMD EPYC, Intel Xeon).", "HSE06 single point, 4 runs (160 atoms): 704 to 788 s each on 16 vCPUs (AMD EPYC, Intel Xeon)."]}